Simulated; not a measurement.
{"formula": "LaNi5H7", "space_group": "P6_3mc", "property": "magnetocrystalline anisotropy and orbital moments", "method": {"name": "r²SCAN with spin–orbit coupling, in the projected form, by second variation, summed by tetrahedra, without the spins' canting", "program": "dft", "known_error": "On 20 ferromagnetic metals in our tests, given their measured structures and orders, it had the measured easy direction for 16 and the anisotropy constant within a factor of two for 10, but another order can reverse its sign. r²SCAN has no unique form for spins that can tilt. On 60 random magnets with small cells, in the DFT code but with smearing, older PAW data and coarser k-meshes, the spin–orbit part in its multicollinear form, which we trust less, differed from the projected form's by a median of 21%, and had the other sign for 6."}, "notes": ["The anisotropy is for 0 K, and includes the dipolar energy. We haven't tested the orbital moments against measurements."], "caution": "The crystal's structure or ground state is in some doubt; see the notes after the results.", "structure": {"cell": {"a": 5.32, "c": 8.65}, "sites": [["La", "2a", 0, 0, 0], ["Ni", "2b", "1/3", "2/3", 0.011], ["Ni", "2b", "1/3", "2/3", 0.534], ["Ni", "6c", 0.5003, 0.4997, 0.2653], ["H", "2b", "1/3", "2/3", 0.195], ["H", "6c", 0.1512, 0.8488, 0.7461], ["H", "6c", 0.4937, 0.5063, 0.4566]], "relaxed_in": "r²SCAN", "starting_structure": "a calculated one from the Materials Project"}, "values": {"anisotropy_constant_MJ_per_m3": -0.47, "anisotropy_energy_meV_per_magnetic_atom": -0.077, "easy_plane_at_right_angles_to": "c", "direction_is_clear_of_the_k_point_error": true, "orbital_moments_μB": {"spins along c": {"Ni1": 0.003, "Ni2": 0.01, "Ni3": 0.02}, "spins along a": {"Ni1": -0.002, "Ni2": 0.021, "Ni3": 0.026}}}, "ground_state": {"method": "r²SCAN", "program": "dft", "energy_above_hull_meV_per_atom": 80, "magnetic_order": "antiferromagnetic", "kind_of_order_is_decided_in_this_method": false}, "notes_on_the_results": {"notes": ["In the calculated order, spins are parallel out to 2.66 Å, and opposed in all of the Ni2–Ni3 pairs at 2.79 Å. An element's sites are numbered as they come in the structure. The real crystal's pattern can be another.", "Spin–orbit coupling is added to the collinear state by second variation. In r²SCAN the spin moments within atomic spheres are Ni2 ±0.21, Ni3 ±0.41 μB.", "The spins lie in the plane at right angles to c. Along c they cost 0.077 meV per magnetic atom more, so K = −0.47 MJ/m³, to within about 0.05 from the k-points and how they are summed.", "In meV per magnetic atom, the energy along a less that along c is made of −0.074 from spin–orbit coupling in second variation with smearing, −0.001 from removing the smearing and −0.003 from the dipolar fields between the atoms (without a sample's shape). Half the change in each element's spin–orbit energy is La +0.008, Ni −0.083, H +0.000. That splits what two elements cause together equally between them, and would add up to the first part if second order were exact.", "Orbital moments are means over a site's atoms, projected on orthogonalised (Löwdin) atomic orbitals, in second variation, and positive where parallel to the atom's spin.", "The dipolar part is summed over the spin density of the run without spin–orbit coupling. It leaves out each atom's field on itself, taking an atom to be all the points that lie nearest to it. With touching spheres as the atoms, it would be −0.002 meV per magnetic atom, in place of −0.003.", "In its projected form, r²SCAN sees the spin density only along the direction that is being tested, so a tilt of the spins away from that direction has no exchange field. Symmetry lets the spins cant when they lie along some of these directions. The projected form leaves out the energy of that canting, which can exceed the whole anisotropy, and reverse its sign.", "The finest k-mesh has 6,615 points. The directions' energies are summed on it by tetrahedra, which have no smearing but converge more slowly with the k-mesh. The density, the spin and orbital moments and the elements' shares have a Gaussian smearing of 0.1 eV. The PAW data and the cutoff, of 561 eV, are the defaults of the DFT code.", "The remaining notes are on the crystal's structure and ground state.", "The magnetic order is undecided, since the lowest states are too close to rank with confidence. DFT often gives a metal weak moments that the real one lacks, so this one's may not be real."]}, "run_times": {"this_property": ["r²SCAN single point (26 atoms, 245 k-points, spin-polarised): 38 s on 8 vCPUs (Intel Xeon).", "NumPy and SciPy, dipolar sum over the spin density: 10 s on 8 vCPUs (Intel Xeon).", "r²SCAN single point with force-theorem magnetic anisotropy, continued from the converged state, 2 runs (26 atoms, 245 k-points, spin-polarised): 6.7 min (1,960-point k-mesh for the non-self-consistent bands) and 17 min (6,615-point k-mesh for the non-self-consistent bands) on 8 vCPUs (Intel Xeon).", "Together these used 3.3 vCPU-hours."]}}